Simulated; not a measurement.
{"material": "amorphous AlN", "defect": "Mo in place of Al", "method": "These results are calculated by density functional theory, in the hybrid HSE06 unless a key names another functional. The film is modelled by 6 periodic cells, with no surface, which were chosen from 12 for a low energy and a wide gap. First the learned potential PET-MAD-S 1.6 quenched them from the melt at about 100 K/ps, with springs to keep hot anions from pairing. r²SCAN then aged each by keeping whichever of over 100 local disturbances lowered it, and r²SCAN+rVV10 relaxed it to zero stress. Plain r²SCAN then relaxed its atoms once more. Each site is a random Al atom of a cell. The film only relaxes about the defect, and isn't melted or annealed with it, so an impurity that was there during growth may be bonded otherwise. Our plane-wave PAW DFT code relaxed each charge at fixed volume and spin, first in r²SCAN (500 eV) from distorted starts and from the neighbouring charges' structures, and then in HSE06 (450 eV) from the best of those, at the k-point (¼, ¼, ¼), with Γ too for the band edges. Spin–orbit coupling and zero-point motion are left out. Charged cells have Kumagai and Oba's correction, and vertical levels that of Gake et al., both in our own code, with the film's dielectric constants from perturbation theory in r²SCAN, at Γ in one to three of its cells.", "known_error": "In our tests, mostly on vacancies, H and main-group guests in oxides and nitrides, a site's thermodynamic level in HSE06 moved by 0.05 eV in VASP at the same structures (root mean square), by 0.2 in a cell four times as large, and by 0.2 with 60% more starts, which moved a mean of six sites by 0.1. Most hardly moved, and a few by 1 eV or more. Those starts moved HSE06's vertical levels by 0.4 eV, and formation energies in both HSE06 and r²SCAN by 0.2, apart from two sites in Si₃N₄. Where we compared them, HSE06's gaps of such cells lay from about 1.5 eV under measured ones (SiO₂ and AlN) to about 1 over (Nb₂O₅), so whether a level near an edge is in a real film's gap isn't settled.", "check_against_measurements": "We found no measured level of an identified defect in an amorphous nitride. In HSE06, eleven vertical levels in amorphous oxides were 0.9 eV from measured absorption, photoemission and detrapping energies (root mean square), which misses our bar of 0.6, though an absorption also has the attraction that these leave out. The error in a change was 1.2 eV, against 2.1 for predicting none. HSE06's thermodynamic levels in two silicate glasses failed against redox potentials in melts: under 80% of pairs were in order, and changes were worse than predicting none. A melt compensates each charge and these cells don't, and the errors follow the defect's charge, by about 1 eV for each unit.", "definitions": "A level is the Fermi level at which two relaxed charges are equal in energy, whatever barrier lies between them. A vertical level keeps the atoms of its first charge, and has no attraction between electron and hole. Each method's edges are its own highest filled and lowest empty levels of the same cell with nothing added. They can be tail states, and they and the film's own traps can lie on the miscoordinated atoms that a fast quench leaves. U is the level at which a charge gains an electron less that at which it loses one. It is given only at sites where every carrier is on or beside the defect, and the spin on the Mo changes in both steps with no bond between anions made or broken, so its mean needn't be the difference of the mean levels. A carrier counts as spread if under about half of it lies in a sphere of 15 atoms' volume. So small a cell can't hold a shallow, hydrogen-like state. A state with no unpaired electron is spin-restricted. Each method has its own state of each charge, which is the lowest that it found, except that one with a spread carrier has to be 0.7 eV lower to count, and one with a carrier trapped elsewhere 0.5 eV. Charges that weren't tried can be lower, as the film itself can trap further carriers. A bond is any contact within 0.45 Å of the covalent radii's sum that no third atom bridges at over 80°. Formation energies have the Fermi level at the method's own valence edge, and exchange atoms with bcc Mo and fcc Al. They leave out what the glass itself gained, where undoing the defect shows a gain. If the Mo held all the change, its formal valence would be the charge plus 3. An atom's spin or share is that in its Voronoi cell.", "charges_tried": ["+3", "+2", "+1", "0", "−1"], "site": "6 of 6", "place_angstrom": [7.68, 0.61, 10.3], "bonds_of_the_Al_that_was_there_in_r2scan": "N at 1.87, N at 1.88, N at 1.91, N at 1.99 Å", "the_host_cells_atoms_by_number_of_bonds_in_r2scan": {"Al": {"4": 51, "5": 3}, "N": {"3": 1, "4": 49, "5": 4}}, "structure_before_relaxing_made_from_the_r2scan_host": {"lattice_angstrom": [[10.345, -0.01, -0.03], [-0.01, 10.449, 0.136], [-0.03, 0.136, 10.866]], "positions_angstrom": {"Al1": [2.64, 5.75, 8.43], "Al2": [3.62, 6.28, 2.15], "Al3": [2.04, 7.48, 6.22], "Al4": [5.3, 8.12, 1.53], "Al5": [7.94, 7.96, 10.66], "Al6": [5.84, 3.14, 5.08], "Al7": [6.92, 2.48, 2.46], "Al8": [7.65, 4.36, 9.12], "Al9": [6.53, 1.86, 7.75], "Al10": [9.34, 6.82, 5.36], "Al11": [10.36, 9.59, 3.05], "Al12": [4.44, 0.67, 1.73], "Al13": [5.62, 0.11, 3.79], "Al14": [2.45, 4.37, 10.92], "Al15": [2.85, 9.92, 7.93], "Al16": [1.67, 7.42, 3.79], "Al17": [7.8, 7.5, 7.73], "Al18": [8.33, 1.03, 4.96], "Al19": [0.64, 2.03, 5.98], "Al20": [1.8, 2.66, 8.92], "Al21": [5.23, 5.73, 10.55], "Al22": [6.14, 2.59, 10.86], "Al23": [9.36, 6.73, 2.47], "Al24": [0.4, 8.05, 8.86], "Al25": [0.54, 1.56, 3.34], "Al26": [3.15, 2.39, 3.88], "Al27": [5.68, 9.65, 6.61], "Al28": [4.69, 4.04, 8.49], "Al29": [10.06, 10.11, 10.99], "Al30": [8.53, 9.84, 7.49], "Al31": [0.27, 9.4, 5.95], "Al32": [2.78, 9.32, 10.89], "Al33": [9.11, 4.09, 4.35], "Al34": [3.48, 5.15, 5.01], "Al35": [10.17, 5.59, 10.41], "Al36": [5.56, 6.44, 7.21], "Al37": [9.65, 2.34, 0.02], "Al38": [3.6, 1.76, 6.74], "Al39": [4.8, 7.65, 4.52], "Al40": [7.97, 4.5, 6.61], "Al41": [4.19, 0.7, 9.64], "Al42": [6.62, 5.7, 3.8], "Al43": [1.18, 4.6, 2.5], "Al44": [5.08, 8.02, 9.23], "Al45": [2.92, 10.09, 4.82], "Al46": [0.63, 4.9, 7.14], "Al47": [1.4, 7.38, 0.96], "Al48": [4.95, 3.97, 2.18], "Al49": [7.71, 8.61, 4.57], "Al50": [1.81, 1.55, 1.06], "Al51": [8.36, 4.76, 1.29], "Al52": [7.67, 10.29, 2.05], "Al53": [9.46, 1.95, 8.0], "N54": [5.98, 4.13, 9.87], "N55": [0.46, 7.91, 2.46], "N56": [3.27, 7.87, 1.24], "N57": [9.7, 2.33, 4.52], "N58": [6.03, 7.5, 10.78], "N59": [3.22, 0.49, 0.4], "N60": [3.07, 8.22, 4.76], "N61": [5.84, 9.87, 2.08], "N62": [0.7, 6.13, 8.79], "N63": [7.28, 4.28, 4.94], "N64": [0.55, 7.65, 5.19], "N65": [1.05, 10.38, 4.45], "N66": [7.84, 1.72, 0.98], "N67": [8.13, 6.94, 3.87], "N68": [2.37, 2.3, 5.52], "N69": [3.87, 0.68, 3.49], "N70": [0.99, 8.83, 10.5], "N71": [4.44, 6.21, 8.76], "N72": [2.98, 4.07, 9.14], "N73": [9.6, 5.1, 5.93], "N74": [1.31, 5.5, 0.75], "N75": [8.6, 8.37, 6.25], "N76": [0.31, 0.53, 1.61], "N77": [4.03, 4.94, 0.94], "N78": [1.45, 8.81, 7.45], "N79": [6.04, 1.22, 9.56], "N80": [8.82, 8.44, 8.93], "N81": [5.07, 6.1, 5.5], "N82": [7.96, 3.04, 7.82], "N83": [8.89, 6.48, 0.65], "N84": [5.23, 2.29, 1.53], "N85": [1.81, 2.74, 2.59], "N86": [3.94, 10.38, 6.47], "N87": [1.17, 2.86, 10.68], "N88": [6.04, 8.19, 7.69], "N89": [8.58, 10.01, 3.69], "N90": [6.69, 1.64, 4.13], "N91": [2.9, 1.29, 8.42], "N92": [3.86, 9.33, 9.39], "N93": [2.34, 5.64, 6.58], "N94": [5.27, 6.83, 2.89], "N95": [7.3, 5.74, 7.82], "N96": [5.13, 2.9, 6.97], "N97": [8.31, 9.46, 0.56], "N98": [9.69, 4.82, 2.73], "N99": [4.41, 3.75, 4.01], "N100": [9.81, 0.56, 6.61], "N101": [7.1, 0.41, 6.77], "N102": [9.38, 1.06, 9.64], "N103": [6.82, 4.38, 2.23], "N104": [5.96, 9.05, 4.88], "N105": [8.92, 4.17, 10.49], "N106": [0.53, 3.06, 7.61], "N107": [2.39, 5.72, 3.46], "Mo108": [7.68, 0.61, 10.3]}}, "gap_in_hse06_ev": 3.47, "gap_in_r2scan_ev": 2.75, "levels": [{"charges": "+3/+2", "above_valence_edge_in_hse06_ev": -0.06, "below_conduction_edge_in_hse06_ev": 3.53, "above_valence_edge_in_r2scan_ev": -0.41, "notes_on_hse06": ["Here it lies below the valence edge, so charge +3 is at best metastable."]}, {"charges": "+2/+1", "above_valence_edge_in_hse06_ev": 0.78, "below_conduction_edge_in_hse06_ev": 2.69, "above_valence_edge_in_r2scan_ev": 0.29}, {"charges": "+1/0", "above_valence_edge_in_hse06_ev": 1.45, "below_conduction_edge_in_hse06_ev": 2.02, "above_valence_edge_in_r2scan_ev": 1.0}, {"charges": "0/−1", "above_valence_edge_in_hse06_ev": 2.82, "below_conduction_edge_in_hse06_ev": 0.65, "above_valence_edge_in_r2scan_ev": 2.26}], "vertical_levels": [{"from_charge": "+3", "to_charge": "+2", "above_valence_edge_in_hse06_ev": 0.64, "below_conduction_edge_in_hse06_ev": 2.83}, {"from_charge": "+2", "to_charge": "+1", "above_valence_edge_in_hse06_ev": 2.07, "below_conduction_edge_in_hse06_ev": 1.4}, {"from_charge": "+1", "to_charge": "+2", "above_valence_edge_in_hse06_ev": -0.26, "below_conduction_edge_in_hse06_ev": 3.72, "notes_on_hse06": ["Here it lies within the valence band."]}, {"from_charge": "+1", "to_charge": "0", "above_valence_edge_in_hse06_ev": 2.24, "below_conduction_edge_in_hse06_ev": 1.23}, {"from_charge": "0", "to_charge": "+1", "above_valence_edge_in_hse06_ev": 0.67, "below_conduction_edge_in_hse06_ev": 2.8}, {"from_charge": "0", "to_charge": "−1", "above_valence_edge_in_hse06_ev": 3.64, "below_conduction_edge_in_hse06_ev": -0.17, "notes_on_hse06": ["Here it lies within the conduction band."]}, {"from_charge": "−1", "to_charge": "0", "above_valence_edge_in_hse06_ev": 1.85, "below_conduction_edge_in_hse06_ev": 1.62}], "u_by_charge_in_hse06_ev": {"+2": 0.83, "+1": 0.67, "0": 1.37}, "states_in_hse06": [{"charge": "+3", "unpaired_electrons": 0, "formation_energy_in_r2scan_ev": 2.49, "correction_included_in_hse06_ev": 1.97, "bonds_of_the_added_Mo": "N at 1.73, N at 1.98, N at 1.99, N at 2.15, N at 2.30 Å", "other_minima": [{"uncorrected_energy_over_this_in_hse06_ev": -0.37, "unpaired_electrons": 2, "carriers": "some trapped elsewhere in the film"}], "unpaired_electrons_tried_in_either_method": [0, 2], "starts": {"HSE06": 2, "r²SCAN": 14}, "largest_force_ev_per_angstrom": 0.026, "relaxed_positions_of_atoms_that_moved_over_0.15_angstrom": {"Al5": [7.86, 7.83, 10.69], "Al7": [7.01, 2.53, 2.57], "Al9": [6.45, 1.95, 7.84], "Al11": [10.46, 9.51, 3.39], "Al18": [8.57, 1.1, 4.7], "Al19": [0.78, 2.17, 5.82], "Al22": [6.36, 2.54, 10.97], "Al27": [5.6, 9.59, 6.75], "Al29": [10.25, 9.49, 11.68], "Al30": [8.51, 9.76, 7.31], "Al31": [0.38, 9.59, 6.0], "Al42": [6.69, 5.71, 3.66], "Al47": [1.55, 7.21, 0.9], "Al52": [7.75, 10.4, 1.96], "Al53": [9.34, 2.06, 7.71], "N55": [0.45, 8.0, 2.29], "N57": [9.83, 2.44, 4.39], "N64": [0.5, 7.94, 4.97], "N65": [1.17, 10.6, 4.61], "N66": [8.03, 1.77, 1.12], "N68": [2.5, 2.6, 5.5], "N76": [0.43, 0.37, 1.76], "N80": [8.63, 8.64, 8.94], "N81": [4.93, 6.05, 5.59], "N82": [7.88, 3.11, 7.67], "N84": [5.39, 2.23, 1.59], "N87": [1.05, 2.69, 10.63], "N88": [5.91, 8.09, 7.71], "N90": [6.8, 1.64, 4.27], "N100": [9.58, 0.62, 6.42], "N101": [6.99, 0.17, 7.62], "N102": [9.04, 1.19, 9.41], "Mo108": [7.7, 0.11, 9.64]}}, {"charge": "+2", "unpaired_electrons": 1, "carriers": "on or beside the defect", "lowest_of_the_charges_tried_at_fermi_levels": "below 0.78 eV", "formation_energy_in_r2scan_ev": 2.08, "correction_included_in_hse06_ev": 0.96, "bonds_of_the_added_Mo": "N at 1.76, N at 2.07, N at 2.10, N at 2.16, N at 2.25 Å", "atoms_with_most_spin": [{"atom": "Mo108", "spin": 0.77}], "other_minima": [{"uncorrected_energy_over_this_in_hse06_ev": 0.36, "unpaired_electrons": 3, "carriers": "some trapped elsewhere in the film"}], "unpaired_electrons_tried_in_either_method": [1, 3], "starts": {"HSE06": 2, "r²SCAN": 17}, "largest_force_ev_per_angstrom": 0.028, "relaxed_positions_of_atoms_that_moved_over_0.15_angstrom": {"Al7": [7.01, 2.54, 2.58], "Al9": [6.44, 1.93, 7.86], "Al11": [10.44, 9.52, 3.34], "Al18": [8.56, 1.1, 4.69], "Al19": [0.75, 2.14, 5.84], "Al22": [6.35, 2.49, 10.96], "Al27": [5.61, 9.6, 6.74], "Al29": [10.23, 9.5, 11.65], "Al30": [8.51, 9.77, 7.28], "Al31": [0.38, 9.56, 5.98], "Al47": [1.54, 7.22, 0.9], "Al52": [7.75, 10.4, 1.92], "Al53": [9.34, 2.05, 7.75], "N55": [0.45, 8.0, 2.29], "N57": [9.83, 2.43, 4.39], "N64": [0.5, 7.89, 4.99], "N65": [1.16, 10.56, 4.58], "N66": [8.03, 1.8, 1.16], "N68": [2.47, 2.52, 5.5], "N76": [0.42, 0.38, 1.75], "N80": [8.67, 8.6, 8.93], "N82": [7.87, 3.1, 7.68], "N84": [5.38, 2.24, 1.6], "N87": [1.06, 2.71, 10.64], "N88": [5.92, 8.09, 7.71], "N90": [6.79, 1.65, 4.28], "N100": [9.61, 0.62, 6.42], "N101": [6.98, 0.18, 7.54], "N102": [9.11, 1.2, 9.43], "Mo108": [7.77, 0.06, 9.54]}}, {"charge": "+1", "unpaired_electrons": 2, "carriers": "on or beside the defect", "lowest_of_the_charges_tried_at_fermi_levels": "above 0.78 eV and below 1.45 eV", "formation_energy_in_r2scan_ev": 2.36, "correction_included_in_hse06_ev": 0.35, "bonds_of_the_added_Mo": "N at 2.00, N at 2.05, N at 2.06, N at 2.23, N at 2.44 Å", "atoms_with_most_spin": [{"atom": "Mo108", "spin": 1.6}], "unpaired_electrons_tried_in_either_method": [0, 2], "starts": {"HSE06": 1, "r²SCAN": 14}, "largest_force_ev_per_angstrom": 0.014, "relaxed_positions_of_atoms_that_moved_over_0.15_angstrom": {"Al18": [8.55, 1.07, 4.69], "Al22": [6.28, 2.54, 10.96], "Al52": [7.7, 10.39, 1.91], "N57": [9.8, 2.4, 4.39], "N66": [7.93, 1.78, 1.09], "N80": [8.69, 8.57, 8.93], "N100": [9.64, 0.62, 6.43], "N101": [6.97, 0.21, 7.48], "Mo108": [7.52, 0.08, 9.63]}}, {"charge": "0", "unpaired_electrons": 3, "carriers": "on or beside the defect", "lowest_of_the_charges_tried_at_fermi_levels": "above 1.45 eV and below 2.82 eV", "formation_energy_in_r2scan_ev": 3.36, "bonds_of_the_added_Mo": "N at 2.12, N at 2.12, N at 2.17, N at 2.24, N at 2.39 Å", "atoms_with_most_spin": [{"atom": "Mo108", "spin": 2.34}], "other_minima": [{"uncorrected_energy_over_this_in_hse06_ev": 0.15, "unpaired_electrons": 3}, {"uncorrected_energy_over_this_in_hse06_ev": 0.41, "unpaired_electrons": 1}], "unpaired_electrons_tried_in_either_method": [1, 3], "starts": {"HSE06": 3, "r²SCAN": 13}, "largest_force_ev_per_angstrom": 0.016, "relaxed_positions_of_atoms_that_moved_over_0.15_angstrom": {"Al18": [8.53, 1.07, 4.7], "Al22": [6.31, 2.5, 10.94], "Al30": [8.53, 9.81, 7.32], "Al52": [7.69, 10.41, 1.88], "N57": [9.8, 2.4, 4.4], "N66": [7.96, 1.84, 1.15], "N79": [5.88, 1.31, 9.59], "N100": [9.67, 0.61, 6.43], "N101": [6.96, 0.24, 7.35], "Mo108": [7.52, -0.04, 9.5]}}, {"charge": "−1", "unpaired_electrons": 2, "carriers": "on or beside the defect", "lowest_of_the_charges_tried_at_fermi_levels": "above 2.82 eV", "formation_energy_in_r2scan_ev": 5.62, "correction_included_in_hse06_ev": 0.04, "bonds_of_the_added_Mo": "N at 2.17, N at 2.24, N at 2.24, N at 2.36, N at 2.41, Al at 2.42 Å", "atoms_with_most_spin": [{"atom": "Mo108", "spin": 1.63}], "other_minima": [{"uncorrected_energy_over_this_in_hse06_ev": 0.09, "unpaired_electrons": 4}, {"uncorrected_energy_over_this_in_hse06_ev": 0.21, "unpaired_electrons": 2}], "unpaired_electrons_tried_in_either_method": [0, 2, 4], "starts": {"HSE06": 3, "r²SCAN": 16}, "largest_force_ev_per_angstrom": 0.019, "relaxed_positions_of_atoms_that_moved_over_0.15_angstrom": {"Al9": [6.42, 1.93, 7.82], "Al18": [8.52, 1.08, 4.69], "Al22": [6.31, 2.46, 10.9], "Al30": [8.46, 9.93, 7.26], "Al52": [7.69, 10.41, 1.82], "N57": [9.8, 2.41, 4.38], "N66": [7.96, 1.84, 1.13], "N79": [5.88, 1.31, 9.54], "N80": [8.8, 8.32, 9.02], "N100": [9.68, 0.64, 6.39], "N101": [6.87, 0.33, 7.15], "Mo108": [7.62, -0.09, 9.35]}}]}